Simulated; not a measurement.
{"formula": "Rb3Li2HgF9", "space_group": "P-3m1", "property": "effective masses", "method": {"name": "r²SCAN without spin–orbit coupling or phonons, as the bare bands' conductivity masses, averaged over each edge's carriers at 300 K", "program": "The DFT code and BoltzTraP2 26.3.1"}, "notes": ["A carrier's mass is the harmonic mean over directions.", "The distance to the next band is the least at one k-point, among the states within 0.1 eV of the edge.", "The masses are averaged over magnetic domains.", "Spin–orbit coupling on its heavy atoms can change the masses markedly.", "The moments are held in their order, which a real crystal may have lost at 300 K. Another order, even of nearly the same energy, can halve or double a heavy mass.", "Values are capped at 50 mₑ. A heavier mass is only rough, and the interpolation's noise can make it far too light.", "The remaining notes are on the crystal's structure and ground state.", "r²SCAN can choose the wrong magnetic order, or give one to a crystal that really has none."], "caution": "Some of these results are doubtful; see the notes after them.", "structure": {"cell": {"a": 5.929, "c": 7.496}, "sites": [["Rb", "1a", 0, 0, 0], ["Rb", "2d", "1/3", "2/3", 0.3086], ["Li", "2d", "1/3", "2/3", 0.9024], ["Hg", "1b", 0, 0, 0.5], ["F", "3e", 0.5, 0, 0], ["F", "6i", 0.1653, 0.8347, 0.661]], "relaxed_in": "r²SCAN", "starting_structure": "a calculated one from the Alexandria database"}, "values": {"electron_mass_mₑ": 4.3, "electron_masses_by_direction_mₑ": {"in the ab plane": 3.8, "along c": 6.1}, "electron_density_of_states_mass_mₑ": 4.2, "effective_density_of_conduction_states_at_300_K_per_cm3": 2.2e+20, "distance_to_the_next_conduction_band_of_its_spin_eV": 0.07, "hole_mass_mₑ": 6.2, "hole_masses_by_direction_mₑ": {"in the ab plane": 4.1, "along c": "over 50"}, "hole_density_of_states_mass_mₑ": 9.2, "effective_density_of_valence_states_at_300_K_per_cm3": 7e+20, "distance_to_the_next_valence_band_of_its_spin_eV": 0.0}, "ground_state": {"method": "r²SCAN", "program": "dft", "energy_above_hull_meV_per_atom": 23, "magnetic_order": "antiferromagnetic"}, "notes_on_the_results": {"notes": ["Holes: 4.14 mₑ in the ab plane and over 750 along c, with a harmonic mean of 6.19. Their density-of-states mass, with all bands and valleys, is 9.22 mₑ. At the edge's own wavevector, the next band of its spin lies 0.05 eV lower. Among the states within 0.1 eV of the edge, that vertical distance falls to zero.", "The gap of these bands, 0.36 eV, is well under HSE06's, 1.48, so their edges may be other states than the real ones, or have other shapes.", "The magnetic cell is twice as large as the crystal's primitive cell. That folds the bands, so the next band can be the same one, brought from another wavevector.", "The remaining notes are on the crystal's structure and ground state.", "In r²SCAN, a gap as narrow as this crystal's is often half the real one, or less."], "on_the_method": {"known_error": "We have no test on magnets or on bands as narrow as its electrons' and holes', whose masses depend strongly on the functional, and whose real carriers often hop as small polarons."}}, "run_times": {"this_property": ["r²SCAN single point with band energies, 5 runs (30 atoms, 120 k-points, spin-polarised): from 16 s (bands at 39 k-points) to 3.6 min (bands at 320 k-points) on 16 vCPUs, summing to 8.8 min.", "BoltzTraP2, band interpolation and Boltzmann transport (30 atoms, 24 bands, 544 irreducible k-points): 7 s on 4 vCPUs (AMD EPYC).", "Together these used 2.4 vCPU-hours."]}}